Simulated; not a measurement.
{"formula": "BiCrSbO6", "space_group": "P4_2nm", "property": "Bader charges", "method": {"name": "r²SCAN+U (U = 1 eV on Cr), with Bader's analysis of the density", "program": "our DFT code", "known_error": "In our tests on over 100 crystals, our DFT code's and VASP's mean charges of an element differed by 0.01 e in the median, and by about 0.3 e at most, in perchlorates, where our DFT code's match a calculation with all the electrons."}, "notes": ["A Bader charge is not an oxidation state: in a salt it's usually smaller, and in an alloy it also counts how the atoms share the space.", "Our own script averages the atoms' charges, and gives any maximum of the density on a bond between two like atoms of a non-metal or metalloid to those atoms.", "The values leave out spin–orbit coupling.", "The remaining notes are on the crystal's structure and ground state.", "A non-collinear magnetic order, of which none was calculated, may be lower.", "In our tests on oxides, the gap in r²SCAN with a U missed measured ones by 0.5 eV on average, and was about as often too wide as too narrow.", "r²SCAN+U can choose the wrong magnetic order, or give one to a crystal that really has none."], "caution": "The crystal's structure or ground state is in some doubt; see the notes after the results.", "values": {"mean_charges_e": {"Bi": 2.28, "Cr": 1.95, "Sb": 3.05, "O": -1.21}, "mean_basin_volumes_Å3": {"Bi": 14.8, "Cr": 8.0, "Sb": 9.3, "O": 13.0}}, "structure": {"cell": {"a": 4.777, "c": 9.63}, "sites": [["Bi", "2a", 0, 0, 0], ["Cr", "2a", 0, 0, 0.3305], ["Sb", "2a", 0, 0, 0.6674], ["O", "4c", 0.1752, 0.1752, 0.5001], ["O", "4c", 0.2032, 0.2032, 0.8174], ["O", "4c", 0.2028, 0.2028, 0.1816]], "relaxed_in": "r²SCAN+U (U = 1 eV on Cr)", "starting_structure": "a calculated one from the Alexandria database"}, "ground_state": {"method": "r²SCAN+U", "program": "our DFT code", "energy_above_hull_meV_per_atom": 121, "magnetic_order": "antiferromagnetic"}, "notes_on_the_results": {"notes": ["The remaining notes are on the crystal's structure and ground state.", "The ground state's band edges weren't searched for again with spin–orbit coupling, so its gap with that may be too wide."]}, "run_times": {"this_property": ["Our DFT code, r²SCAN+U single point with Bader charges (36 atoms, 216 k-points, spin-polarised): 2.5 min on 16 vCPUs (AMD EPYC)."]}}